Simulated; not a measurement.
{"material": "amorphous Hf₀.₉Ga₀.₁O₁.₄₂N₀.₃₅ on GaP", "family": "amorphous insulators on silicon, germanium and other cubic channels", "design": {"channel": "GaP", "host": "Hf", "guest": "Ga", "share": 0.1, "nitrogen": 0.2}, "what": "one periodic stack of amorphous Hf₀.₉Ga₀.₁O₁.₄₂N₀.₃₅ and GaP(001), with two interfaces", "formula": "Ga52Hf39N18O69P40", "method": "A stack is periodic, with two abrupt interfaces on GaP(001), and has no native oxide, interlayer, hydrogen or fixed charge. Both of the channel's faces end in Ga. The insulator has just enough extra anions to take the electrons of the faces' cut bonds. The insulator was melted and quenched between the faces by the learned potential PET-MAD, with every mass set to 25 u, under restraints that keep the channel whole, its back bonds free of anions, the anions apart and the film unpolarised. Then r²SCAN relaxed it for up to about eight steps at one k-point, with the channel's inner planes held, and lined up the two sides by the potentials at their atoms. The insulator's edges are medians over 6 cells of the glass alone, which PET-MAD quenched and r²SCAN relaxed. They are from PBE0 with 1/ε∞ of exact exchange, in one snapshot of PET-MAD's zero-point and 300 K vibrations. The channel's edges are HSE06's at r²SCAN's lattice, with the valence edge raised as spin–orbit coupling raises r²SCAN's. The code is our DFT code, but for the channel's lattice and spin–orbit shift and the glass's ε∞, which are VASP's.", "check_against_measurements": {"summary": "This method failed its check, against internal photoemission from one group on 12 channels and photoemission from seven groups on silicon. Between channels, a change in the insulator's conduction edge over the channel's valence edge was 0.68 eV off (root mean square), where 0.5 was allowed and predicting no change gives 0.70. A change of insulator was 0.69 eV off for electrons, against 0.64, and 0.87 for holes, against 0.92. Without silica, both were about twice as far off as predicting no change. Against internal photoemission, the conduction edges of insulators other than silica lay 0.5 eV too low on silicon, on average, and 0.5 eV too high on germanium. Barriers for holes were 0.7 eV too high on average, and Al₂O₃'s and HfO₂'s on silicon 0.9 to 2.3 eV too high. Nine of the alloy channels weren't compared, SiGe among them. The channel's gap, which the barrier for electrons subtracts, is unchecked, as are the density, the permittivity and the bonds.", "properties": {}}, "caveats": ["The potential feels no long-range field, and it sets where the ions near the interface end up, and so the interface's dipole. Melting eight pairs again in r²SCAN moved their mean barriers by up to 0.7 eV, and the standard errors leave that out.", "A stack has a gap if r²SCAN gives it over 0.3 eV at its one k-point. The others are averaged in, and the mean is unsound if they are the majority.", "By our own rule, a cell is partly crystallised if its cations' strongest Bragg peak is over half a perfect crystal's. Glassy ones have 0.15 to 0.4 of it, and some lie between.", "The hybrid's gaps of these glasses can miss those of real films by about 2 eV either way. Silica's is 9.9 eV against a measured 8.9 (Afanas'ev and Stesmans, 2000)."], "this_stack": {"electron_barrier_ev": 1.427, "hole_barrier_ev": 1.083, "r2scan_gap_at_one_k_point_ev": 1.905}, "mean_of_all_stacks": {"electron_barrier_ev": 0.871, "hole_barrier_ev": 1.639, "percent_with_a_gap": 100.0}, "partly_crystallised": false, "strongest_bragg_peak_of_the_cations": 0.301, "mean_atom_of_the_channel_faces": {"bonds_to_insulator_anions": 1.812, "bonds_to_insulator_cations": 0.062, "bonds_along_the_face": 0.0, "share_with_under_four_bonds": 0.25}, "largest_force_left_ev_angstrom": 0.069, "quench_ps": 14.1, "structure_from_learned_potential": {"lattice_angstrom": [[10.9, 0.0, 0.0], [0.0, 10.9, 0.0], [0.0, 0.0, 30.34]], "sites_fractional": [["Ga", 0.0133, 0.0283, 0.4471], ["Ga", 0.2457, 0.2478, 0.4519], ["Ga", 0.0091, 0.4937, 0.4499], ["Ga", 0.2206, 0.7236, 0.4554], ["Ga", 0.5286, 0.0058, 0.4399], ["Ga", 0.7899, 0.2734, 0.4605], ["Ga", 0.4487, 0.4605, 0.4435], ["Ga", 0.7437, 0.7154, 0.4526], ["P", 0.125, 0.3672, 0.4028], ["P", 0.3757, 0.121, 0.4071], ["P", 0.1197, 0.8716, 0.4085], ["P", 0.3664, 0.6261, 0.4052], ["P", 0.626, 0.3687, 0.4128], ["P", 0.8724, 0.1374, 0.4049], ["P", 0.6395, 0.8629, 0.4012], ["P", 0.8744, 0.6112, 0.4044], ["Ga", 0.9988, 0.2519, 0.3579], ["Ga", 0.2476, 0.9939, 0.3609], ["Ga", 0.9957, 0.7487, 0.3609], ["Ga", 0.2472, 0.4989, 0.3592], ["Ga", 0.5021, 0.2486, 0.3611], ["Ga", 0.7528, 0.0025, 0.3587], ["Ga", 0.4981, 0.7468, 0.3594], ["Ga", 0.7443, 0.4935, 0.3605], ["P", 0.125, 0.125, 0.3144], ["P", 0.375, 0.375, 0.3144], ["P", 0.125, 0.625, 0.3144], ["P", 0.375, 0.875, 0.3144], ["P", 0.625, 0.125, 0.3144], ["P", 0.875, 0.375, 0.3144], ["P", 0.625, 0.625, 0.3144], ["P", 0.875, 0.875, 0.3144], ["Ga", 0.0, 0.0, 0.2694], ["Ga", 0.25, 0.25, 0.2694], ["Ga", 0.0, 0.5, 0.2694], ["Ga", 0.25, 0.75, 0.2694], ["Ga", 0.5, 0.0, 0.2694], ["Ga", 0.75, 0.25, 0.2694], ["Ga", 0.5, 0.5, 0.2694], ["Ga", 0.75, 0.75, 0.2694], ["P", 0.125, 0.375, 0.2245], ["P", 0.375, 0.125, 0.2245], ["P", 0.125, 0.875, 0.2245], ["P", 0.375, 0.625, 0.2245], ["P", 0.625, 0.375, 0.2245], ["P", 0.875, 0.125, 0.2245], ["P", 0.625, 0.875, 0.2245], ["P", 0.875, 0.625, 0.2245], ["Ga", 0.0, 0.25, 0.1796], ["Ga", 0.25, 0.0, 0.1796], ["Ga", 0.0, 0.75, 0.1796], ["Ga", 0.25, 0.5, 0.1796], ["Ga", 0.5, 0.25, 0.1796], ["Ga", 0.75, 0.0, 0.1796], ["Ga", 0.5, 0.75, 0.1796], ["Ga", 0.75, 0.5, 0.1796], ["P", 0.125, 0.125, 0.1347], ["P", 0.375, 0.375, 0.1347], ["P", 0.125, 0.625, 0.1347], ["P", 0.375, 0.875, 0.1347], ["P", 0.625, 0.125, 0.1347], ["P", 0.875, 0.375, 0.1347], ["P", 0.625, 0.625, 0.1347], ["P", 0.875, 0.875, 0.1347], ["Ga", 0.0096, 0.9881, 0.0922], ["Ga", 0.2574, 0.2493, 0.089], ["Ga", 0.0008, 0.5026, 0.0887], ["Ga", 0.2564, 0.7479, 0.0881], ["Ga", 0.499, 0.9997, 0.0907], ["Ga", 0.7483, 0.2524, 0.0909], ["Ga", 0.5021, 0.4981, 0.0879], ["Ga", 0.7579, 0.7426, 0.0891], ["P", 0.1418, 0.3887, 0.0464], ["P", 0.3854, 0.1233, 0.0423], ["P", 0.1294, 0.8697, 0.043], ["P", 0.3849, 0.6268, 0.0384], ["P", 0.626, 0.3725, 0.0418], ["P", 0.8852, 0.1194, 0.0534], ["P", 0.6353, 0.8787, 0.0467], ["P", 0.8769, 0.6206, 0.0382], ["Ga", 0.0137, 0.2491, 0.0152], ["Ga", 0.2361, 0.0184, 0.0018], ["Ga", 0.0166, 0.7397, 0.995], ["Ga", 0.2453, 0.5122, 0.9918], ["Ga", 0.5366, 0.2197, 0.9961], ["Ga", 0.7419, 0.032, 0.0093], ["Ga", 0.538, 0.74, 0.0015], ["Ga", 0.7767, 0.4626, 0.9957], ["Hf", 0.3225, 0.8984, 0.8864], ["O", 0.1288, 0.1354, 0.4793], ["Hf", 0.8492, 0.2752, 0.9231], ["O", 0.3394, 0.9651, 0.8272], ["Hf", 0.5757, 0.5319, 0.6715], ["O", 0.7433, 0.4436, 0.9358], ["O", 0.4606, 0.7488, 0.8767], ["N", 0.5064, 0.3632, 0.6454], ["O", 0.8796, 0.3638, 0.8611], ["O", 0.3464, 0.5958, 0.5544], ["O", 0.216, 0.27, 0.6703], ["Hf", 0.3633, 0.6104, 0.8516], ["O", 0.4075, 0.8561, 0.6525], ["Hf", 0.7283, 0.6618, 0.591], ["N", 0.0928, 0.9985, 0.8698], ["O", 0.9192, 0.7093, 0.5927], ["N", 0.9841, 0.4312, 0.6567], ["O", 0.0613, 0.0107, 0.7585], ["Hf", 0.5561, 0.8806, 0.6146], ["O", 0.7764, 0.2992, 0.6115], ["O", 0.131, 0.6232, 0.9702], ["Hf", 0.0683, 0.811, 0.7403], ["N", 0.6555, 0.049, 0.5932], ["O", 0.7656, 0.2147, 0.5193], ["Hf", 0.87, 0.2909, 0.7946], ["O", 0.263, 0.4549, 0.8534], ["Ga", 0.6211, 0.367, 0.7532], ["O", 0.6147, 0.7294, 0.9505], ["N", 0.4056, 0.6616, 0.7896], ["O", 0.4653, 0.1948, 0.8564], ["O", 0.3195, 0.4407, 0.9458], ["O", 0.5014, 0.4793, 0.8718], ["O", 0.2446, 0.8237, 0.7246], ["N", 0.4861, 0.1116, 0.6727], ["O", 0.0376, 0.3087, 0.9208], ["O", 0.7292, 0.9533, 0.8907], ["N", 0.929, 0.993, 0.5853], ["O", 0.0959, 0.8462, 0.5182], ["O", 0.5972, 0.6749, 0.4795], ["Hf", 0.0006, 0.698, 0.5304], ["O", 0.1955, 0.4632, 0.7429], ["N", 0.0064, 0.6656, 0.6974], ["O", 0.0289, 0.4959, 0.5645], ["O", 0.9246, 0.1018, 0.9265], ["Hf", 0.6351, 0.7866, 0.8884], ["O", 0.9424, 0.8896, 0.6723], ["N", 0.9775, 0.2937, 0.7342], ["O", 0.6415, 0.8141, 0.8164], ["O", 0.3313, 0.8091, 0.493], ["Hf", 0.1009, 0.1529, 0.7121], ["O", 0.7639, 0.6156, 0.6546], ["O", 0.6995, 0.4006, 0.8053], ["Hf", 0.0254, 0.4842, 0.7276], ["O", 0.4141, 0.8441, 0.5693], ["N", 0.9841, 0.8015, 0.9386], ["O", 0.6308, 0.6926, 0.7221], ["O", 0.2847, 0.1296, 0.7361], ["Hf", 0.8273, 0.0162, 0.6395], ["O", 0.9603, 0.1422, 0.6652], ["O", 0.7407, 0.2254, 0.7499], ["Hf", 0.0811, 0.9161, 0.6231], ["O", 0.914, 0.0202, 0.498], ["Hf", 0.8039, 0.7572, 0.698], ["Hf", 0.3798, 0.3398, 0.8964], ["Ga", 0.2458, 0.8532, 0.549], ["Ga", 0.0888, 0.6783, 0.9115], ["O", 0.7355, 0.6325, 0.865], ["O", 0.7174, 0.4219, 0.7027], ["O", 0.7603, 0.512, 0.5581], ["Hf", 0.3988, 0.2745, 0.695], ["O", 0.7159, 0.8612, 0.6494], ["N", 0.1194, 0.5967, 0.4856], ["Hf", 0.7791, 0.9348, 0.7985], ["Hf", 0.349, 0.6705, 0.6161], ["O", 0.9248, 0.4947, 0.784], ["N", 0.589, 0.9784, 0.4954], ["O", 0.0155, 0.247, 0.5725], ["O", 0.7242, 0.1502, 0.6731], ["O", 0.121, 0.1414, 0.9867], ["O", 0.0873, 0.7033, 0.7903], ["N", 0.1715, 0.7603, 0.6039], ["Hf", 0.6039, 0.2121, 0.6267], ["Hf", 0.086, 0.3875, 0.8641], ["O", 0.491, 0.9548, 0.9054], ["O", 0.3949, 0.6162, 0.6786], ["Hf", 0.1358, 0.3512, 0.6178], ["Hf", 0.926, 0.9308, 0.8969], ["Hf", 0.7416, 0.0234, 0.5337], ["O", 0.2383, 0.728, 0.8848], ["O", 0.2464, 0.3357, 0.5677], ["Hf", 0.0368, 0.608, 0.6327], ["O", 0.6651, 0.822, 0.5577], ["N", 0.0268, 0.5695, 0.8708], ["Hf", 0.517, 0.8081, 0.5124], ["O", 0.7297, 0.939, 0.7328], ["N", 0.3342, 0.3818, 0.4787], ["Hf", 0.0463, 0.0866, 0.5418], ["O", 0.8915, 0.8332, 0.8415], ["O", 0.8847, 0.3288, 0.9873], ["N", 0.5501, 0.6661, 0.6154], ["N", 0.6682, 0.1273, 0.9687], ["Hf", 0.5326, 0.7816, 0.7667], ["O", 0.0542, 0.2517, 0.8185], ["O", 0.207, 0.5253, 0.6295], ["O", 0.4997, 0.2196, 0.7535], ["Hf", 0.3367, 0.9675, 0.6983], ["Hf", 0.5934, 0.1082, 0.9051], ["Hf", 0.4416, 0.0982, 0.8028], ["Hf", 0.2407, 0.4755, 0.5277], ["Hf", 0.343, 0.562, 0.7374], ["O", 0.8728, 0.094, 0.8132], ["Hf", 0.6892, 0.4546, 0.8695], ["O", 0.6942, 0.253, 0.8852], ["O", 0.9034, 0.3879, 0.485], ["O", 0.8546, 0.7352, 0.4979], ["Hf", 0.9341, 0.6519, 0.8224], ["Hf", 0.6217, 0.0891, 0.7271], ["O", 0.6185, 0.0513, 0.8005], ["Ga", 0.0483, 0.0745, 0.8168], ["O", 0.1863, 0.0077, 0.5739], ["O", 0.1713, 0.0116, 0.6692], ["O", 0.4743, 0.95, 0.7455], ["O", 0.2537, 0.9945, 0.9407], ["Hf", 0.869, 0.3684, 0.5562], ["O", 0.4713, 0.2307, 0.9399], ["O", 0.2297, 0.2399, 0.8844], ["N", 0.4762, 0.4403, 0.73], ["Hf", 0.1217, 0.1303, 0.9187], ["O", 0.8719, 0.7853, 0.7615], ["Hf", 0.8528, 0.3039, 0.6793]]}, "structure_after_r2scan": {"lattice_angstrom": [[10.9, 0.0, 0.0], [0.0, 10.9, 0.0], [0.0, 0.0, 30.34]], "sites_fractional": [["Ga", 0.0092, 0.0334, 0.4477], ["Ga", 0.2437, 0.2503, 0.4521], ["Ga", 0.0001, 0.4932, 0.4521], ["Ga", 0.1943, 0.739, 0.4616], ["Ga", 0.5211, 0.0032, 0.439], ["Ga", 0.779, 0.2765, 0.4595], ["Ga", 0.4519, 0.4689, 0.4415], ["Ga", 0.7362, 0.7181, 0.4544], ["P", 0.1205, 0.3701, 0.4038], ["P", 0.3713, 0.1221, 0.4063], ["P", 0.113, 0.8763, 0.4073], ["P", 0.3588, 0.6322, 0.4065], ["P", 0.6241, 0.3713, 0.4107], ["P", 0.8689, 0.1408, 0.4045], ["P", 0.6383, 0.8638, 0.4007], ["P", 0.871, 0.6148, 0.4056], ["Ga", 0.9986, 0.2521, 0.3582], ["Ga", 0.2463, 0.9935, 0.3607], ["Ga", 0.9934, 0.748, 0.3609], ["Ga", 0.2472, 0.5001, 0.3604], ["Ga", 0.5005, 0.2483, 0.3609], ["Ga", 0.7526, 0.0027, 0.359], ["Ga", 0.4956, 0.7445, 0.3602], ["Ga", 0.7456, 0.495, 0.3605], ["P", 0.125, 0.125, 0.3144], ["P", 0.375, 0.375, 0.3144], ["P", 0.125, 0.625, 0.3144], ["P", 0.375, 0.875, 0.3144], ["P", 0.625, 0.125, 0.3144], ["P", 0.875, 0.375, 0.3144], ["P", 0.625, 0.625, 0.3144], ["P", 0.875, 0.875, 0.3144], ["Ga", 0.0, 0.0, 0.2694], ["Ga", 0.25, 0.25, 0.2694], ["Ga", 0.0, 0.5, 0.2694], ["Ga", 0.25, 0.75, 0.2694], ["Ga", 0.5, 0.0, 0.2694], ["Ga", 0.75, 0.25, 0.2694], ["Ga", 0.5, 0.5, 0.2694], ["Ga", 0.75, 0.75, 0.2694], ["P", 0.125, 0.375, 0.2245], ["P", 0.375, 0.125, 0.2245], ["P", 0.125, 0.875, 0.2245], ["P", 0.375, 0.625, 0.2245], ["P", 0.625, 0.375, 0.2245], ["P", 0.875, 0.125, 0.2245], ["P", 0.625, 0.875, 0.2245], ["P", 0.875, 0.625, 0.2245], ["Ga", 0.0, 0.25, 0.1796], ["Ga", 0.25, 0.0, 0.1796], ["Ga", 0.0, 0.75, 0.1796], ["Ga", 0.25, 0.5, 0.1796], ["Ga", 0.5, 0.25, 0.1796], ["Ga", 0.75, 0.0, 0.1796], ["Ga", 0.5, 0.75, 0.1796], ["Ga", 0.75, 0.5, 0.1796], ["P", 0.125, 0.125, 0.1347], ["P", 0.375, 0.375, 0.1347], ["P", 0.125, 0.625, 0.1347], ["P", 0.375, 0.875, 0.1347], ["P", 0.625, 0.125, 0.1347], ["P", 0.875, 0.375, 0.1347], ["P", 0.625, 0.625, 0.1347], ["P", 0.875, 0.875, 0.1347], ["Ga", 0.0071, 0.9907, 0.0919], ["Ga", 0.2556, 0.2499, 0.0888], ["Ga", 0.9979, 0.5046, 0.0889], ["Ga", 0.2543, 0.75, 0.0878], ["Ga", 0.498, 0.0005, 0.0901], ["Ga", 0.7463, 0.2535, 0.0907], ["Ga", 0.499, 0.5009, 0.088], ["Ga", 0.7544, 0.7461, 0.0886], ["P", 0.1382, 0.3904, 0.0469], ["P", 0.3817, 0.1238, 0.0419], ["P", 0.1268, 0.8734, 0.0426], ["P", 0.3809, 0.629, 0.0382], ["P", 0.6227, 0.3754, 0.0425], ["P", 0.8832, 0.1223, 0.0526], ["P", 0.6341, 0.8833, 0.0448], ["P", 0.873, 0.623, 0.0387], ["Ga", 0.0092, 0.2541, 0.0137], ["Ga", 0.2305, 0.0224, 0.9996], ["Ga", 0.0094, 0.7453, 0.9953], ["Ga", 0.2356, 0.5168, 0.9927], ["Ga", 0.5313, 0.226, 0.9967], ["Ga", 0.7412, 0.0387, 0.0064], ["Ga", 0.5342, 0.7425, 0.0007], ["Ga", 0.7706, 0.4669, 0.9955], ["Hf", 0.3204, 0.8924, 0.8869], ["O", 0.1191, 0.1454, 0.4798], ["Hf", 0.8304, 0.274, 0.9243], ["O", 0.3564, 0.9433, 0.8249], ["Hf", 0.5238, 0.5253, 0.6679], ["O", 0.7282, 0.4425, 0.9366], ["O", 0.4512, 0.744, 0.879], ["N", 0.4556, 0.3689, 0.6418], ["O", 0.857, 0.3687, 0.861], ["O", 0.3459, 0.6038, 0.555], ["O", 0.1773, 0.2773, 0.6653], ["Hf", 0.3484, 0.6057, 0.8544], ["O", 0.3673, 0.8637, 0.6502], ["Hf", 0.7104, 0.6803, 0.5942], ["N", 0.0713, 0.005, 0.8667], ["O", 0.9045, 0.749, 0.5925], ["N", 0.954, 0.4442, 0.6605], ["O", 0.0366, 0.0204, 0.7572], ["Hf", 0.523, 0.8899, 0.6157], ["O", 0.7389, 0.3143, 0.6113], ["O", 0.1208, 0.6269, 0.9707], ["Hf", 0.0561, 0.8166, 0.7426], ["N", 0.6239, 0.0615, 0.5918], ["O", 0.7446, 0.2212, 0.5178], ["Hf", 0.8437, 0.2999, 0.7938], ["O", 0.243, 0.4559, 0.8559], ["Ga", 0.5904, 0.3867, 0.7522], ["O", 0.614, 0.7263, 0.9505], ["N", 0.3743, 0.6592, 0.7926], ["O", 0.4445, 0.1869, 0.8601], ["O", 0.3049, 0.4399, 0.947], ["O", 0.4844, 0.473, 0.8732], ["O", 0.2411, 0.8357, 0.7333], ["N", 0.451, 0.1239, 0.6715], ["O", 0.018, 0.3053, 0.919], ["O", 0.7145, 0.9616, 0.8934], ["N", 0.8923, 0.0146, 0.5825], ["O", 0.0943, 0.8304, 0.5079], ["O", 0.5851, 0.6801, 0.4786], ["Hf", 0.991, 0.6939, 0.5349], ["O", 0.1845, 0.4486, 0.7422], ["N", 0.0371, 0.6657, 0.7018], ["O", 0.9698, 0.5167, 0.5701], ["O", 0.9109, 0.0997, 0.9292], ["Hf", 0.6265, 0.7901, 0.8884], ["O", 0.9041, 0.8967, 0.6677], ["N", 0.9479, 0.298, 0.7338], ["O", 0.6151, 0.8318, 0.819], ["O", 0.325, 0.8221, 0.4897], ["Hf", 0.066, 0.1568, 0.7082], ["O", 0.7872, 0.6573, 0.6568], ["O", 0.6746, 0.4121, 0.8045], ["Hf", 0.0132, 0.4838, 0.7287], ["O", 0.3904, 0.8543, 0.5677], ["N", 0.9734, 0.8067, 0.9387], ["O", 0.5879, 0.7394, 0.7307], ["O", 0.2491, 0.1414, 0.7306], ["Hf", 0.7943, 0.0331, 0.6392], ["O", 0.9229, 0.1562, 0.6635], ["O", 0.7098, 0.2492, 0.7464], ["Hf", 0.0378, 0.915, 0.618], ["O", 0.9038, 0.0316, 0.4967], ["Hf", 0.7503, 0.789, 0.7031], ["Hf", 0.3627, 0.3378, 0.8981], ["Ga", 0.2254, 0.8698, 0.5462], ["Ga", 0.0751, 0.6802, 0.9118], ["O", 0.7202, 0.6335, 0.8639], ["O", 0.6784, 0.4433, 0.698], ["O", 0.7177, 0.5279, 0.5618], ["Hf", 0.3564, 0.2832, 0.6952], ["O", 0.6675, 0.8965, 0.6566], ["N", 0.1138, 0.5868, 0.4886], ["Hf", 0.7567, 0.9455, 0.7984], ["Hf", 0.3114, 0.6834, 0.6141], ["O", 0.9084, 0.5017, 0.7843], ["N", 0.5773, 0.9773, 0.4946], ["O", 0.9771, 0.2698, 0.5739], ["O", 0.6879, 0.1673, 0.6712], ["O", 0.117, 0.1463, 0.9855], ["O", 0.0647, 0.7202, 0.7953], ["N", 0.1451, 0.7721, 0.5951], ["Hf", 0.5659, 0.2207, 0.6246], ["Hf", 0.0661, 0.3899, 0.8638], ["O", 0.4823, 0.9494, 0.9101], ["O", 0.3532, 0.62, 0.6755], ["Hf", 0.1005, 0.3749, 0.615], ["Hf", 0.9108, 0.934, 0.8968], ["Hf", 0.723, 0.0332, 0.5353], ["O", 0.2274, 0.7286, 0.8873], ["O", 0.2028, 0.3499, 0.5611], ["Hf", 0.9869, 0.6226, 0.639], ["O", 0.6433, 0.8312, 0.5606], ["N", 0.0058, 0.5725, 0.8721], ["Hf", 0.5025, 0.811, 0.5126], ["O", 0.7206, 0.9724, 0.7337], ["N", 0.3436, 0.3804, 0.4768], ["Hf", 0.0172, 0.1151, 0.5413], ["O", 0.8617, 0.8362, 0.8428], ["O", 0.8784, 0.3341, 0.9872], ["N", 0.5365, 0.682, 0.6216], ["N", 0.6667, 0.1416, 0.9679], ["Hf", 0.4771, 0.809, 0.777], ["O", 0.0323, 0.2607, 0.8168], ["O", 0.168, 0.5433, 0.6245], ["O", 0.467, 0.2309, 0.7541], ["Hf", 0.3067, 0.9781, 0.6967], ["Hf", 0.5788, 0.1089, 0.9064], ["Hf", 0.4249, 0.1063, 0.8033], ["Hf", 0.2523, 0.4812, 0.523], ["Hf", 0.3078, 0.5779, 0.7368], ["O", 0.8478, 0.1057, 0.8125], ["Hf", 0.6731, 0.4553, 0.8699], ["O", 0.6763, 0.2533, 0.8848], ["O", 0.8835, 0.396, 0.4853], ["O", 0.8453, 0.7249, 0.5008], ["Hf", 0.9119, 0.6552, 0.8244], ["Hf", 0.5917, 0.1041, 0.7253], ["O", 0.5984, 0.0665, 0.8003], ["Ga", 0.024, 0.0859, 0.8148], ["O", 0.1474, 0.0164, 0.5699], ["O", 0.1329, 0.0009, 0.6684], ["O", 0.4501, 0.974, 0.7437], ["O", 0.2409, 0.993, 0.9383], ["Hf", 0.8292, 0.3856, 0.5566], ["O", 0.4566, 0.2309, 0.9421], ["O", 0.2122, 0.2407, 0.8835], ["N", 0.4439, 0.4541, 0.7283], ["Hf", 0.1066, 0.1296, 0.9174], ["O", 0.8531, 0.8001, 0.7596], ["Hf", 0.8165, 0.317, 0.6808]]}, "definitions": "The barrier for holes is the channel's valence edge less the insulator's, and that for electrons is the insulator's conduction edge less the channel's. By our own rule, the glass's valence edge passes over one filled level for every 20 anions, which in oxides usually puts it 0.2 to 0.7 eV under the highest, and with nitrogen can put it further. Its conduction edge passes over up to as many empty levels that are spread over fewer than ten atoms.", "run_times": ["r²SCAN and HSE06 on the channel's crystal in our DFT code (8 atoms): 15 s on 16 vCPUs (AMD EPYC).", "melt, quench and vibrations of the glass with PET-MAD, 6 runs (108 atoms): 1,229 to 2,431 s each on 4 vCPUs (AMD EPYC, Intel Xeon).", "r²SCAN relaxation of the glass in our DFT code, 6 runs (108 atoms): 190 to 1,023 s each on 16 vCPUs (AMD EPYC, Intel Xeon).", "levels of the glass in our DFT code, once with HSE06 and twice with dielectric-dependent PBE0, 6 runs (108 atoms): 527 to 1,532 s each on 16 vCPUs (AMD EPYC, Intel Xeon).", "melt and quench of the insulator on the channel with PET-MAD, 10 runs (218 atoms): 523 to 1,389 s each on 16 vCPUs (AMD EPYC, Intel Xeon).", "r²SCAN relaxation of the stack in our DFT code, 10 runs (218 atoms): 159 to 808 s each on 16 vCPUs (Intel Xeon)."]}